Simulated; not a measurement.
{"formula": "FeP3O9", "space_group": "Cc", "property": "Bader charges", "method": {"name": "r²SCAN+U (U = 2.5 eV on Fe), with Bader's analysis of the density", "program": "our DFT code", "known_error": "In our tests on over 100 crystals, our DFT code's and VASP's mean charges of an element differed by 0.01 e in the median, and by about 0.3 e at most, in perchlorates, where our DFT code's match a calculation with all the electrons."}, "notes": ["Sites are numbered by element in the order of the structure's list, and are given only where an element's atoms differ by 0.05 e or more.", "A Bader charge is not an oxidation state: in a salt it's usually smaller, and in an alloy it also counts how the atoms share the space.", "Our own script averages the atoms' charges, and gives any maximum of the density on a bond between two like atoms of a non-metal or metalloid to those atoms.", "The remaining notes are on the crystal's structure and ground state.", "In our tests on oxides, the gap in r²SCAN with a U missed measured ones by 0.5 eV on average, and was about as often too wide as too narrow.", "r²SCAN+U can choose the wrong magnetic order, or give one to a crystal that really has none."], "structure": {"cell": {"a": 13.205, "b": 19.171, "c": 9.456, "beta": 126.96}, "sites": [["Fe", "4a", 0, 0.0786, 0], ["Fe", "4a", 0.0022, 0.4108, 0.0027], ["Fe", "4a", 0.4811, 0.2564, 0.9662], ["P", "4a", 0.1295, 0.1949, 0.3043], ["P", "4a", 0.131, 0.1365, 0.8134], ["P", "4a", 0.1442, 0.4728, 0.8358], ["P", "4a", 0.2245, 0.3552, 0.708], ["P", "4a", 0.2522, 0.3136, 0.256], ["P", "4a", 0.266, 0.0206, 0.7769], ["P", "4a", 0.3479, 0.1379, 0.6556], ["P", "4a", 0.352, 0.1989, 0.1529], ["P", "4a", 0.3627, 0.469, 0.6765], ["O", "4a", 0.0184, 0.2132, 0.3006], ["O", "4a", 0.0314, 0.1084, 0.8261], ["O", "4a", 0.0477, 0.4644, 0.8683], ["O", "4a", 0.0883, 0.1688, 0.6427], ["O", "4a", 0.1004, 0.1622, 0.1405], ["O", "4a", 0.1265, 0.4691, 0.2187], ["O", "4a", 0.1294, 0.3073, 0.565], ["O", "4a", 0.1329, 0.3365, 0.0843], ["O", "4a", 0.1511, 0.0141, 0.1232], ["O", "4a", 0.1523, 0.401, 0.761], ["O", "4a", 0.2168, 0.1435, 0.4647], ["O", "4a", 0.2163, 0.1912, 0.9675], ["O", "4a", 0.2209, 0.26, 0.3548], ["O", "4a", 0.232, 0.0772, 0.8652], ["O", "4a", 0.2622, 0.4079, 0.6158], ["O", "4a", 0.2813, 0.4763, 0.021], ["O", "4a", 0.3329, 0.0625, 0.709], ["O", "4a", 0.3348, 0.2712, 0.2159], ["O", "4a", 0.3383, 0.3672, 0.3875], ["O", "4a", 0.3399, 0.3254, 0.8723], ["O", "4a", 0.3546, 0.1903, 0.7773], ["O", "4a", 0.3654, 0.0225, 0.4297], ["O", "4a", 0.3743, 0.1428, 0.2775], ["O", "4a", 0.3958, 0.5013, 0.3451], ["O", "4a", 0.4514, 0.21, 0.1268], ["O", "4a", 0.4544, 0.1377, 0.6417], ["O", "4a", 0.4718, 0.4462, 0.6792]], "relaxed_in": "r²SCAN+U (U = 2.5 eV on Fe)", "starting_structure": "a measured one from the Crystallography Open Database"}, "values": {"mean_charges_e": {"Fe": 2.12, "P": 3.9, "O": -1.54}, "charges_of_unlike_sites_e": {"O1": -1.5, "O2": -1.5, "O3": -1.5, "O4": -1.5, "O5": -1.5, "O6": -1.51, "O7": -1.51, "O8": -1.5, "O9": -1.51, "O10": -1.61, "O11": -1.61, "O12": -1.6, "O13": -1.6, "O14": -1.61, "O15": -1.6, "O16": -1.6, "O17": -1.6, "O18": -1.61, "O19": -1.5, "O20": -1.51, "O21": -1.51, "O22": -1.5, "O23": -1.51, "O24": -1.5, "O25": -1.5, "O26": -1.5, "O27": -1.5}, "mean_basin_volumes_Å3": {"Fe": 7.4, "P": 2.8, "O": 15.8}}, "ground_state": {"method": "r²SCAN+U", "program": "our DFT code", "energy_above_hull_meV_per_atom": 0, "magnetic_order": "antiferromagnetic"}, "run_times": {"this_property": ["Our DFT code, r²SCAN+U single point with Bader charges (78 atoms, 45 k-points, spin-polarised): 7.1 min on 16 vCPUs (AMD EPYC)."]}}